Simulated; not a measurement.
{"formula": "Eu3Al2As4", "space_group": "C2/c", "property": "surface energy and work function", "of": {"face": "(0 0 1)", "terminations": ["Eu, with Al at 1.10 Å beneath it as cut", "Al, with As at 0.12 Å beneath it as cut"]}, "method": {"name": "r²SCAN+rVV10 on a slab", "program": "dft", "known_error": "In our r²SCAN tests on four faces of Fe and Ni, work functions were 0.25 to 1.0 eV too low, and Fe's mean surface energy matched measurement; other magnets' are untested."}, "notes": ["The slab was started in the crystal's magnetic order, and no other was tried at the face.", "The surface stress is rough: in our test on one face of a metal, it went from 0.8 to 1.9 N/m with the mesh and the thickness.", "The moments are sizes, for each element's outermost atoms, however deep those lie. Each is within a sphere whose radius is about 0.4 of its atom's shortest bond, so a change in that bond at the face changes the value by that alone.", "The cut breaks 10.3 Eu–As (2.98 to 3.41 Å), 2.9 Al–As (2.45 Å), 1.5 Eu–Al (3.51 Å) and 1.5 Eu–Eu (3.75 Å) bonds per nm², for the two new faces together.", "The slab's two sides differ, so its energy and stress are their means, and any pair of numbers is in the order of the terminations.", "The slab is bare and stoichiometric. A learned potential (PET-OMat) chose its cut and starting positions, from which r²SCAN+rVV10 relaxed it, with its middle held. A reconstruction may have been missed, and no other thickness was tried.", "The remaining notes are on the crystal's structure and ground state.", "r²SCAN can make the volume of a compound of divalent Eu 5% too small."], "caution": "The crystal's structure or ground state is in some doubt; see the notes after the results.", "values": {"mean_surface_energy_J_per_m2": 0.83, "work_function_eV": [2.36, 4.17], "mean_tensile_surface_stress_averaged_over_directions_N_per_m": 0.7, "outer_atoms_move_out_from_slab_middle_A": [{"Eu": 0.05}, {"Al": -0.75}], "moment_within_spheres_of_topmost_atoms_μB": [{"Eu": 6.9}, {"Eu": 6.78}], "their_moment_within_spheres_in_the_crystal_μB": [{"Eu": 6.8}, {"Eu": 6.84}]}, "structure": {"cell": {"a": 13.251, "b": 10.296, "c": 6.667, "beta": 90.59}, "sites": [["Eu", "4e", 0, 0.0983, 0.25], ["Eu", "8f", 0.1204, 0.3722, 0.9689], ["Al", "8f", 0.2049, 0.1243, 0.5849], ["As", "8f", 0.1131, 0.3267, 0.4749], ["As", "8f", 0.1569, 0.0857, 0.9339]], "relaxed_in": "r²SCAN+rVV10", "starting_structure": "a calculated one from the Materials Project", "slab": {"atoms": 36, "thickness_A": 13.3, "surface_cell": {"a": 8.39, "b": 8.39, "gamma": 104.3}}}, "ground_state": {"method": "r²SCAN+rVV10", "program": "dft", "energy_above_hull_meV_per_atom": 0, "magnetic_order": "ferromagnetic"}, "notes_on_the_results": {"notes": ["Another cut of this face gives 0.81 J/m², as the mean of its two sides.", "The remaining notes are on the crystal's structure and ground state.", "r²SCAN puts europium's filled 4f states too high, which often closes a gap, and then makes its magnetic order unreliable. In that functional the crystal's electrons nearly fill whole bands, so the real one may well be a semiconductor.", "r²SCAN+rVV10 can choose the wrong magnetic order in a metal."]}, "run_times": {"this_property": ["The learned potential PET-OMat, first guess at the structure, which DFT may not use (18 atoms): 12 s on 4 vCPUs (AMD EPYC).", "The learned potential PET-OMat, screening and relaxations of candidate slabs, 3 runs (at most 96 atoms): from 88 s (1 face) to 5.0 min (13 faces) on 16 vCPUs (AMD EPYC), summing to 10 min.", "r²SCAN+rVV10 relaxation in a fixed cell, 4 runs (spin-polarised, cell with vacuum): from 3.6 min (72 atoms, 12 k-points, 4 steps) to 9.1 min (36 atoms, 25 k-points, 10 steps) on 16 vCPUs, summing to 21 min.", "r²SCAN+rVV10 relaxation in a fixed cell (72 atoms, 15 k-points, spin-polarised, cell with vacuum, 5 steps): 14 min on 32 vCPUs (Intel Xeon).", "r²SCAN+rVV10 single point, 9 runs (spin-polarised): from 64 s (18 atoms, 490 k-points) to 8.5 min (72 atoms, 28 k-points, cell with vacuum) on 16 vCPUs, summing to 40 min.", "r²SCAN+rVV10 single point with band energies, 3 runs (spin-polarised, cell with vacuum): from 6.0 min (36 atoms, 63 k-points, bands at 20 k-points) to 39 min (72 atoms, 28 k-points, bands at 17 k-points) on 16 vCPUs, summing to 52 min.", "Together these used 40 vCPU-hours.", "These runs were for 5 cuts of its faces together."]}}